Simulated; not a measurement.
{"formula": "La2O2Te", "space_group": "I4/mmm", "property": "relaxed structure and ground state", "method": {"name": "AM05", "program": "VASP 6.6.1", "in_general": "The crystal is relaxed with density functional theory in VASP, a plane-wave PAW code, using AM05, a GGA functional, with spin. DFT starts from a learned potential's guess (PET-MAD or PET-OMat) where that lies near the starting structure, and from the starting structure too where the guess goes far. A few collinear magnetic orders are tried wherever a moment survives, and the relaxation keeps the starting symmetry unless such an order lowers it. All this is at 0 K, for perfectly ordered crystals, without zero-point energy, spin–orbit coupling, a Hubbard U or long-range dispersion forces. VASP gives the energies, forces and stresses, and our own optimiser moves the atoms and the cell, with the stress corrected for the finite cutoff.", "caveats": ["Spin–orbit coupling, which is left out, may narrow this gap. In our tests on 257 tellurides, pooled over methods from PBE and r²SCAN to hybrids and G₀W₀, it took 0.2 eV off the gap in the median, and up to 0.6."]}, "values": {"volume_Å3_per_atom": 21.73, "density_g_per_cm3": 6.69, "band_gap_eV": 2.01, "least_direct_gap_eV": 2.12, "magnetic_order": "none"}, "structure": {"cell": {"a": 4.089, "c": 12.996}, "sites": [["La", "4e", 0, 0, 0.3414], ["O", "4d", 0, 0.5, 0.25], ["Te", "2a", 0, 0, 0]], "relaxed_in": "AM05", "starting_structure": "a measured one from the Crystallography Open Database", "before_relaxation": {"space_group": "I4/mmm", "cell": {"a": 4.123, "c": 13.096}, "sites": [["La", "4e", 0, 0, 0.3417], ["O", "4d", 0, 0.5, 0.25], ["Te", "2a", 0, 0, 0]]}}, "measured": ["Measured at an unlisted temperature: a = 4.123 Å and c = 13.096 Å (Weber and Schleid, Zeitschrift für anorganische und allgemeine Chemie 625, 1833, 1999; COD 1522145). The relaxed volume is 2.4% smaller. In the measured cell, the relaxed fractional coordinates put every atom within 0.01 Å of its measured place."], "notes_on_the_results": {"notes": ["Relaxed La₂O₂Te: space group I4/mmm, 5 atoms in the primitive cell, 21.73 Å³ per atom, 6.69 g/cm³", "Neighbours: La has 4 O at 2.36 Å and 4 Te at 3.55 Å [LaO₄Te₄ square antiprism]. O has 4 La at 2.36 Å. Te has 8 La at 3.55 Å. The shortest La–La distance is 3.74 Å.", "Elemental O couldn't be calculated in AM05, so there is no formation energy.", "Magnetism: no moments survive from a start with parallel spins.", "Band gap (AM05): 2.01 eV, indirect, from a point near k = (0.27, 0, 0) to the zone-boundary point k = (0, 0, 1). The least direct gap is 2.12 eV, at Γ. Spin–orbit coupling, which is left out, may narrow this gap. In our tests on 257 tellurides, pooled over methods from PBE and r²SCAN to hybrids and G₀W₀, it took 0.2 eV off the gap in the median, and up to 0.6. Here k is in the reciprocal axes of the conventional cell."]}, "run_times": {"this_calculation": ["VASP, AM05 single point, 2 runs (5 atoms): 18 s (200 k-points) and 24 s (75 k-points, spin-polarised, light settings) on 16 vCPUs (Intel Xeon).", "The learned potential PET-OMat, finite-difference Hessian to precondition DFT's relaxation (5 atoms): 13 s on 4 vCPUs (Intel Xeon).", "VASP, AM05 relaxation (5 atoms, 75 k-points, 3 steps): 67 s on 16 vCPUs (AMD EPYC).", "VASP, AM05 single point with band energies (5 atoms, 100 k-points, bands at 80 k-points): 32 s on 16 vCPUs (Intel Xeon).", "Together these used 38 vCPU-minutes."]}}